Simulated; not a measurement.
{"formula": "KCdPdCl6", "space_group": "C2", "property": "Bader charges", "method": {"name": "r²SCAN+rVV10, with Bader's analysis of the density", "program": "our DFT code", "known_error": "In our tests on over 100 crystals, our DFT code's and VASP's mean charges of an element differed by 0.01 e in the median, and by about 0.3 e at most, in perchlorates, where our DFT code's match a calculation with all the electrons."}, "notes": ["Sites are numbered by element in the order of the structure's list, and are given only where an element's atoms differ by 0.05 e or more.", "A Bader charge is not an oxidation state: in a salt it's usually smaller, and in an alloy it also counts how the atoms share the space.", "Our own script averages the atoms' charges, and gives any maximum of the density on a bond between two like atoms of a non-metal or metalloid to those atoms.", "The remaining notes are on the crystal's structure and ground state.", "Without a U, the gap in r²SCAN+rVV10 of a compound with moments on an open d shell can be several times too narrow.", "r²SCAN+rVV10 can choose the wrong magnetic order, or give one to a crystal that really has none."], "caution": "The crystal's structure or ground state is in some doubt; see the notes after the results.", "values": {"mean_charges_e": {"K": 0.87, "Cd": 1.22, "Pd": 0.98, "Cl": -0.51}, "charges_of_unlike_sites_e": {"Cl1": -0.48, "Cl2": -0.49, "Cl3": -0.57}, "mean_basin_volumes_Å3": {"K": 21.6, "Cd": 16.0, "Pd": 14.0, "Cl": 31.4}}, "structure": {"cell": {"a": 6.729, "b": 10.952, "c": 6.718, "beta": 92.68}, "sites": [["K", "2a", 0, 0, 0], ["Cd", "2b", 0, 0.676, 0.5], ["Pd", "2b", 0, 0.3294, 0.5], ["Cl", "4c", 0.1384, 0.483, 0.7032], ["Cl", "4c", 0.1666, 0.1826, 0.6999], ["Cl", "4c", 0.2041, 0.8161, 0.7323]], "relaxed_in": "r²SCAN+rVV10", "starting_structure": "a calculated one from the Alexandria database"}, "ground_state": {"method": "r²SCAN+rVV10", "program": "our DFT code", "energy_above_hull_meV_per_atom": 64, "magnetic_order": "antiferromagnetic", "kind_of_order_is_decided_in_this_method": false}, "notes_on_the_results": {"notes": ["The basins leave out 3% of the cell, where the density is under 0.001 electrons per bohr³.", "The remaining notes are on the crystal's structure and ground state.", "The magnetic order is undecided, since the lowest states are too close to rank with confidence.", "The gap depends on the order: in r²SCAN+rVV10 and on the same k-points, another state, with a net moment of 1.0 μB per formula unit, has a gap that is 0.07 eV narrower."]}, "run_times": {"this_property": ["Our DFT code, r²SCAN+rVV10 single point with Bader charges (18 atoms, 90 k-points, spin-polarised): 46 s on 16 vCPUs (AMD EPYC)."]}}